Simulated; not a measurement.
{"subject": "Diffusion of one Mo adatom on one layer of pseudomorphic Ag on Mo(110)", "series": ["Adatoms on one layer of pseudomorphic Ag on Mo(110), in which the adatom changes", "Mo adatoms on Mo(110), with a pseudomorphic cap beneath them, in which the cap changes"], "substrate": "The cell has Ag₁₆Mo₄₈ and one adatom, in 10.89 × 10.89 Å at 109°, and is 22.2 Å high. It was cut from the bcc crystal (a = 3.143 Å in r²SCAN+rVV10), with close-packed rows along x, and its lowest 32 atoms are held. The added element's arrangement is a chosen model, begun on the sites that continue the metal's own stacking, and wasn't compared with others, such as mixed, clustered or misfitted ones. The clean slab was relaxed in each semilocal method, also from one random shake, after which it distorted by up to 0.29 Å in PBEsol (which lowers the cell by 0.04 eV). Each method keeps its own lowest structure, and the others' began from r²SCAN+rVV10's. No other reconstruction was tried, whatever the real face does.", "method": {"r²SCAN+rVV10": "Plane-wave PAW in the DFT code, with a cutoff of 450 eV (the middle of a smooth one), 3 × 3 k-points centred on Γ, Gaussian smearing of 0.15 eV extrapolated to zero, and a dipole correction. Spin is collinear, with a free moment. Each site and saddle is converged to 0.03 eV/Å on DFT's own forces, and each saddle's DFT curvature along its path is negative or nearly zero, unless a doubt says otherwise. Forces had an SCF tolerance of 1e-6 eV an atom, which is looser than the default. Each energy had the default, and the program's search for lower electronic states.", "PBEsol": "Converged in the same way at its own lattice constant (-0.4%), with a cutoff of 420 eV. Its points began at r²SCAN+rVV10's, and it had no search of its own for other sites or paths.", "RPBE": "Converged in the same way at its own lattice constant (+1.0%), with a cutoff of 420 eV. Its points began at r²SCAN+rVV10's, and it had no search of its own for other sites or paths.", "search": "The learned potential PET-MAD-S v1.6.0 and then PET-OMat-S v1.0.0, corrected to this case's 14 r²SCAN+rVV10 points, proposed the structures. From 6 unlike places it found 1 site and traced 2 paths between sites, and 3 exchanges with one surface atom, of which DFT followed the lowest if it came within about 0.6 eV of the hops. Every energy here is DFT's, but which sites a saddle joins, and the stability of each point in other directions, rest on that corrected potential. An exchange that DFT didn't follow can still end far below the adatom's lowest site.", "left_out": "The energies have no zero-point or thermal part, and no spin–orbit coupling. The cell is neutral, and the surface has no defects but those named."}, "known_errors": ["No measurement on a strained, capped, alloyed or partly covered metal was compared. Against 87 measured barriers on flat faces, mostly of metals, r²SCAN+rVV10's median error is 26% (0.08 eV), more often too high than too low, which misses our mark of 20%. Between cases that share an adatom or a substrate and differ by over 0.1 eV, it has the right order in 169 of 186 pairs, with a mean error of 47% of the mean difference. The measurements have errors too, and those of different laboratories sometimes differ severalfold. On the 67 that all three have, the median errors are 25% in r²SCAN+rVV10, 26% in PBEsol and 19% in RPBE.", "Against 26 measured adsorption energies of metal atoms, nearly all on metals, r²SCAN+rVV10's median error is 26% (0.53 eV; always guessing the measured median gives 15%), and it binds too strongly in 21. That misses our mark of 10%.", "A harder search from other starts, begun on another potential, was made for 24 random cases of this sort. It changed none of 31 barriers by over 0.03 eV, and 2 more had a value in only one of the searches. Rearranged structures are only met by chance, and it met one over 0.1 eV below the usual search's lowest in 1 of those cases. In one its lowest site was 1.6 eV (20%) higher.", "In 15 random cases on flat metals, two more layers with a finer k-mesh and more vacuum changed barriers by a mean of 0.01 eV (2% of their mean size) and at most 0.03 eV, and adsorption energies by a mean of 0.04 eV (1% or less of their mean size) and at most 0.14 eV. In 1 case the larger cell gave no barrier. In one more the two cells' lowest sites were unlike structures, 2.8 eV apart.", "In 11 random cases on flat metals, a wider cell changed barriers by a mean of 0.01 eV (3% of their mean size) and at most 0.07 eV, and adsorption energies by a mean of 0.04 eV (1% of their mean size) and at most 0.11 eV. In one more the two cells' lowest sites were unlike structures, 1.1 eV apart."], "meanings": "An adsorption energy is from the clean slab and the free atom, and is negative where the atom binds. A barrier for hopping is the highest saddle on the lowest route that was found from the adatom's lowest site to a copy of it, less that site's energy. A structure counts as rearranged, and not as a site, if an atom of the slab has left its place, or if the adatom lies over 2 Å below where it would touch the slab from above (by covalent radii).", "doubts": ["Some of these results are doubtful; see the notes after them."], "energies_eV": {"barrier for hopping, in the easiest direction": {"r²SCAN+rVV10": 0.19, "PBEsol": 0.266, "RPBE": 0.172}, "adsorption energy": {"r²SCAN+rVV10": -2.173, "PBEsol": -2.514, "RPBE": -1.659}}, "agreement_between_methods": ["The barrier for hopping spans 0.094 eV among these 3 methods, or 45% of their mean size.", "The adsorption energy spans 0.855 eV among these 3 methods, or 40% of their mean size.", "They agree on the sign of each energy that more than one of them gives."], "rates_per_second": {"about": "At 25, 100, 250 and 400 °C, for crossing one copy of that saddle from the site that its barrier counts from, by transition-state theory with no tunnelling or recrossing. Every method takes r²SCAN+rVV10's prefactors, which treat the adatom alone, on a held slab, as a quantum harmonic oscillator. The prefactors haven't been checked against measurements, and an error of 0.1 eV in a barrier changes a rate 49-fold at 25 °C and 5.6-fold at 400 °C.", "hopping, in the easiest direction": {"prefactor": "1.7e12, 1.7e12, 1.7e12, 1.7e12 (from vibrations of 1.5, 2.2 and 3.6 THz at the site, and 1.9 and 3.8 THz across the saddle)", "note": "The barrier is under 3 kT from 400 °C in RPBE. The motion is then no longer by separate hops, and the rate is only a scale.", "r²SCAN+rVV10": "1.1e9, 4.7e9, 2.5e10, 6.5e10", "PBEsol": "5.5e7, 4.4e8, 4.7e9, 1.7e10", "RPBE": "2.1e9, 8.1e9, 3.8e10, 8.8e10", "fastest_over_slowest": "39, 19, 8, 5.1"}}, "routes_in_r²SCAN+rVV10": {"barrier for hopping, in the easiest direction": "Routes of this height span the whole plane. On the corrected potential one of them has 1 move, of 2.7 Å, and advances by (0.9, -2.6) Å."}, "sites_and_saddles_in_r²SCAN+rVV10": {"lowest site": {"place": "0.2 Å from a long bridge (the lattice's own site)", "nearest_neighbours_A": "2 Ag at 2.79, 1 Ag at 2.97, 1 Ag at 2.99", "height_over_the_clean_slab's_outermost_atom_A": 2.15, "most_displaced_atom_of_the_slab": "Ag, by 0.28 Å", "adatom's_Bader_charge_e": 0.39, "adatom's_Hirshfeld_moment_muB": 4.47, "cell's_moment_muB": 4.41, "change_in_the_work_function_eV": -0.43, "atoms_around_the_adatom_A": "Mo 0.00 0.00 0.00; Ag -1.01 -1.38 -2.20; Ag 0.96 1.41 -2.20; Ag 1.71 -1.21 -2.10; Ag -1.76 1.24 -2.07; Ag 3.67 1.31 -2.12; Ag -0.01 -3.90 -2.12; Ag -3.71 -1.29 -2.13; Ag -0.02 3.93 -2.13"}, "saddle of the hop": {"energy_over_the_lowest_site_eV": 0.19, "place": "a short bridge", "nearest_neighbours_A": "2 Ag at 2.75", "height_over_the_clean_slab's_outermost_atom_A": 2.27, "most_displaced_atom_of_the_slab": "Ag, by 0.15 Å", "adatom's_Bader_charge_e": 0.36, "adatom's_Hirshfeld_moment_muB": 4.6, "cell's_moment_muB": 4.51, "change_in_the_work_function_eV": -0.48, "adatom's_rough_share_of_the_motion_along_the_path": 0.91, "atoms_around_the_adatom_A": "Mo 0.00 0.00 0.00; Ag 0.52 -1.30 -2.37; Ag -0.52 1.31 -2.37; Ag -2.19 -1.22 -2.17; Ag 2.19 1.22 -2.17; Ag 3.24 -1.29 -2.24; Ag -3.24 1.29 -2.24"}}, "clean_surface": {"work_function_eV": {"r²SCAN+rVV10": 4.49, "PBEsol": 4.59, "RPBE": 4.25}, "top_layer's_d_band_centre_from_the_Fermi_level_eV": {"r²SCAN+rVV10": {"Ag": -4.49}}}, "free_atom": {"moment_muB": {"r²SCAN+rVV10": 6.0, "PBEsol": 6.0, "RPBE": 6.0}}, "notes_on_the_results": {"doubts": ["The clean slab takes another structure in PBEsol than in r²SCAN+rVV10, so their values are for unlike surfaces."]}, "run_times": ["r²SCAN+rVV10 relaxation of a bulk metal in the DFT code (1 atoms): 9 s on 8 vCPUs (AMD EPYC).", "r²SCAN+rVV10 relaxation of a clean slab (64 atoms): 402 s on 16 vCPUs (AMD EPYC).", "search for sites and paths on the learned potential PET-MAD-S v1.6.0 (65 atoms): 244 s on 8 vCPUs (AMD EPYC).", "r²SCAN+rVV10 single points that steer the search in the DFT code, 6 runs (65 atoms): 77 to 185 s each on 16 vCPUs (AMD EPYC).", "search for sites and paths on the learned potential PET-OMat-S v1.0.0, corrected to the DFT points so far, 4 runs (65 atoms): 133 to 270 s each on 8 vCPUs (AMD EPYC, Intel Xeon).", "r²SCAN+rVV10 points that settle a minimum, and its search for lower states, in the DFT code (65 atoms): 280 s on 16 vCPUs (AMD EPYC).", "r²SCAN+rVV10 points that settle a saddle, and its search for lower states, in the DFT code (65 atoms): 394 s on 16 vCPUs (AMD EPYC).", "r²SCAN+rVV10 single point of a clean slab, with the search for lower states, in the DFT code (64 atoms): 471 s on 16 vCPUs (AMD EPYC).", "r²SCAN+rVV10 states of a free atom in the DFT code (1 atoms): 25 s on 8 vCPUs (AMD EPYC).", "r²SCAN+rVV10 single points for the adatom's vibrations in the DFT code, 2 runs (65 atoms): 357 to 396 s each on 16 vCPUs (AMD EPYC).", "PBEsol relaxation of a bulk metal in the DFT code (1 atoms): 7 s on 8 vCPUs (AMD EPYC).", "PBEsol relaxation of a clean slab, 2 runs (64 atoms): 22 to 222 s each on 16 vCPUs (AMD EPYC).", "PBEsol single point of a clean slab, with the search for lower states, in the DFT code (64 atoms): 315 s on 16 vCPUs (AMD EPYC).", "PBEsol states of a free atom in the DFT code (1 atoms): 10 s on 8 vCPUs (AMD EPYC).", "PBEsol points that settle a minimum, and its search for lower states, in the DFT code (65 atoms): 236 s on 16 vCPUs (AMD EPYC).", "PBEsol points that settle a saddle, and its search for lower states, in the DFT code (65 atoms): 314 s on 16 vCPUs (AMD EPYC).", "RPBE relaxation of a bulk metal in the DFT code (1 atoms): 7 s on 8 vCPUs (AMD EPYC).", "RPBE relaxation of a clean slab, 2 runs (64 atoms): 25 to 215 s each on 16 vCPUs (AMD EPYC).", "RPBE single point of a clean slab, with the search for lower states, in the DFT code (64 atoms): 284 s on 16 vCPUs (AMD EPYC).", "RPBE states of a free atom in the DFT code (1 atoms): 9 s on 8 vCPUs (AMD EPYC).", "RPBE points that settle a minimum, and its search for lower states, in the DFT code (65 atoms): 183 s on 16 vCPUs (AMD EPYC).", "RPBE points that settle a saddle, and its search for lower states, in the DFT code (65 atoms): 277 s on 16 vCPUs (AMD EPYC)."]}